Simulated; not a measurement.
{"formula": "MgZrMo3O12", "space_group": "Pna2_1", "property": "spin–orbit splittings at the band edges", "method": {"name": "r²SCAN with spin–orbit coupling", "program": "dft", "known_error": "In our tests on 11 semiconductors with no atom heavier than tellurium, r²SCAN's split-off energies were typically 5% under the measured ones (in Carrier and Wei, arXiv:cond-mat/0403409), while its gaps are usually too narrow, and its spin splittings have had only one test against measurement (Sakano et al., arXiv:1205.3005)."}, "notes": ["The bands, and so the gap, were made self-consistent with spin–orbit coupling, with no atom moved.", "Coordinates of k are in the reciprocal axes of the conventional cell.", "The remaining notes are on the crystal's structure and ground state.", "In a wide-gap oxide of Ti, V, Nb, Ta, Mo or W, the gap in r²SCAN is typically 0 to 15% below the measured edge of absorption, by our tests."], "structure": {"cell": {"a": 9.634, "b": 9.546, "c": 13.238}, "sites": [["Mg", "4a", 0.0351, 0, -0.0019], ["Zr", "4a", 0.0335, 0.4983, 0.26], ["Mo", "4a", 0.1115, 0.1362, 0.7329], ["Mo", "4a", 0.1285, 0.6574, 0.5224], ["Mo", "4a", 0.2483, 0.2253, 0.388], ["O", "4a", -0.0032, 0.939, 0.144], ["O", "4a", 0.0258, 0.582, 0.6229], ["O", "4a", 0.0726, 0.066, 0.8502], ["O", "4a", 0.0835, 0.3226, 0.7357], ["O", "4a", 0.0812, 0.5804, 0.4042], ["O", "4a", 0.1019, 0.8364, 0.5172], ["O", "4a", 0.1234, 0.1269, 0.4494], ["O", "4a", 0.1254, 0.6119, 0.8304], ["O", "4a", 0.1667, 0.3299, 0.2924], ["O", "4a", 0.1736, 0.8358, 0.9751], ["O", "4a", 0.1967, 0.1276, 0.0442], ["O", "4a", 0.2098, 0.5997, 0.2037]], "relaxed_in": "r²SCAN", "starting_structure": "a measured one from the Crystallography Open Database"}, "values": {"r²SCAN_gap_without_the_coupling_eV": 3.93, "r²SCAN_gap_with_the_coupling_eV": 3.92, "valence_top_at": "Γ", "conduction_bottom_at": "zone-boundary point k = (0.5, 0, 0)", "valence_spin_splitting_meV": 0, "valence_spin_splitting_coefficient_α_eV_Å": "under 0.05", "conduction_spin_splitting_meV": 0, "conduction_spin_splitting_coefficient_α_eV_Å": "under 0.05"}, "ground_state": {"method": "r²SCAN", "program": "dft", "energy_above_hull_meV_per_atom": 0, "magnetic_order": "none"}, "notes_on_the_results": {"notes": ["Without the coupling, neither edge is a threefold level that lies clear of the other bands, so no split-off energy is given.", "Spins at the valence edge: the band's two branches lie within 1 meV of each other. Near Γ they have no splitting that is linear in k, or one with a coefficient under 0.05 eV Å. The fit gives about 0.017, which is too small to be resolved here.", "Spins at the conduction edge: the band's two branches lie within 1 meV of each other. Near the zone-boundary point k = (0.5, 0, 0) they have no splitting that is linear in k, or one with a coefficient under 0.05 eV Å. The fit gives about 0.025, which is too small to be resolved here."]}, "run_times": {"this_property": ["r²SCAN+SOC single point with band energies (68 atoms, 8 k-points, with a search for the band edges over many further k-points): 13 min on 16 vCPUs (AMD EPYC)."]}}